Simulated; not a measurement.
{"formula": "PtCrSe4", "space_group": "C2/m", "property": "one free layer's structure and bands, and the energy to peel it off the crystal", "method": {"name": "r²SCAN+rVV10", "program": "dft", "known_error": "Layers with moments or a Hubbard U are all but untested against measurement, and in our tests of r²SCAN+rVV10 on others its exfoliation energies lay within the wide scatter of measurements for three crystals and 35% under the one measurement for a fourth, and of gapless layers only graphene has been compared, whose work function it put 0.3 eV too low."}, "notes": ["Energies are for each Å² that the layer has in the crystal.", "The layer's values leave out spin–orbit coupling.", "The free layer keeps the order of spins that it has within the crystal, and no other was tried.", "r²SCAN can give a metal moments that the real one lacks, so the layer's may be false, and so may the bands that it has with them.", "The shortest contact between the crystal's layers is Se–Se.", "The layer was relaxed with about 14 Å of vacuum between its images, keeping its symmetry, and wasn't tested for distortions or unstable vibrations. Its cell is converged to about 0.3% by its stress, with any steps made between relaxations in fixed cells.", "The space group and the ground state are the bulk crystal's, as are the sizes of the errors in the later notes, though their warnings about the method hold for the layer too.", "The remaining notes are on the crystal's structure and ground state.", "Without a U, r²SCAN+rVV10 can turn an insulating sulfide or selenide with moments into a metal, as r²SCAN did GaV₄S₈ in our tests, though most such metals had no gap in HSE06 either.", "r²SCAN+rVV10 can give a metal moments that are too large, or that the real one lacks, and can choose the wrong order."], "caution": "Some of these results are doubtful; see the notes after them.", "values": {"exfoliation_energy_meV_per_Å2": 28.6, "exfoliation_energy_meV_per_atom": 111, "exfoliation_energy_without_relaxing_the_layer_meV_per_Å2": 37.4, "exfoliation_energy_from_a_better_stacking_meV_per_Å2": 29.3, "layer_band_gap_eV": 0.0, "layer_states_at_fermi_level_per_eV_per_atom": 0.41, "layer_work_function_eV": 5.89, "layer_magnetic_order": "antiferromagnetic", "layer_thickness_between_outermost_nuclei_Å": 2.96, "layer_strain_when_freed_percent": -4.0, "layer_spacing_in_the_crystal_Å": 5.31, "shortest_contact_between_layers_Å": 3.34}, "structure": {"free_layer": {"layer_group_in_its_standard_setting": "p2/m11", "cell": {"a": 3.541, "b": 12.124, "gamma": 90.0}, "columns": ["element", "x", "y", "height_Å", "moment_within_its_sphere_μB"], "atoms": [["Pt", 0.0, 0.0, 0.0, 0.0], ["Pt", 0.0, 0.5, 0.0, 0.0], ["Cr", 0.5, 0.25, 0.0, 2.78], ["Cr", 0.5, 0.75, 0.0, -2.78], ["Se", 0.0, 0.3326, -1.481, -0.12], ["Se", 0.0, 0.8326, -1.481, 0.12], ["Se", 0.5, 0.0818, -1.458, -0.05], ["Se", 0.5, 0.5818, -1.458, 0.05], ["Se", 0.5, 0.4182, 1.458, -0.05], ["Se", 0.5, 0.9182, 1.458, 0.05], ["Se", 0.0, 0.1674, 1.481, -0.12], ["Se", 0.0, 0.6674, 1.481, 0.12]], "relaxed_in": "r²SCAN+rVV10"}, "bulk_crystal": {"cell": {"a": 12.331, "b": 3.689, "c": 6.313, "beta": 120.63}, "sites": [["Pt", "2a", 0, 0, 0], ["Cr", "2d", 0, 0.5, 0.5], ["Se", "4i", 0.1271, 0, 0.4636], ["Se", "4i", 0.3733, 0, 0.0377]], "relaxed_in": "r²SCAN+rVV10", "starting_structure": "a calculated one from the Alexandria database"}}, "ground_state": {"method": "r²SCAN+rVV10", "program": "dft", "energy_above_hull_meV_per_atom": 37, "magnetic_order": "antiferromagnetic"}, "notes_on_the_results": {"notes": ["By an estimate from runs of rigid layers, the crystal would gain 0.7 meV/Å² by sliding its layers to another stacking.", "The cell given is the layer's magnetic one, with 2 times the area of its chemical cell.", "The layer's energy falls unusually far as it relaxes. That may mean that its electrons have settled in another state than the crystal's, and then its values are false."]}, "run_times": {"this_property": ["r²SCAN+rVV10 single point, 12 runs (12 atoms, spin-polarised): from 24 s (80 k-points, cell with vacuum) to 2.2 min (975 k-points) on 16 vCPUs (AMD EPYC), summing to 20 min.", "r²SCAN+rVV10 relaxation in a fixed cell, 7 runs (12 atoms, 75 k-points, spin-polarised, cell with vacuum): from 33 s (4 steps) to 46 s (5 steps) on 16 vCPUs (AMD EPYC), summing to 4.5 min.", "r²SCAN+rVV10 single point with band energies (12 atoms, 80 k-points, bands at 107 k-points, spin-polarised, cell with vacuum): 68 s on 16 vCPUs (AMD EPYC).", "Together these used 6.9 vCPU-hours."]}}